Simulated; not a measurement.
{"material": "amorphous SiO₂/largely crystalline HfO₂ with an oxide layer of 50% La and 50% Na, at 10.9×10¹⁴ cations/cm²", "family": "thinner and thicker dipole layers between amorphous silica and largely crystalline hafnia", "design": {"dopant": "Na", "codopant": "La", "share": 50, "cations": 12}, "added_cations_1e14_per_cm2": {"La": 5.44, "Na": 5.44}, "method": "Learned potentials made this structure. NEP89 quenched the two films, and PET-MAD relaxed them, and then, with every mass set to 25 u, melted the middle of the stack at 5000 K, held it at 3200 K for 4.5 ps, cooled it to 1400 K in 9 ps and then to 100 K, and relaxed it. r²SCAN at 500 eV (PAW, Γ point, dipole correction) then relaxed it for up to 12 steps, towards 0.12 eV/Å. Atoms tagged 0 stayed where the potentials put them, and those tagged 2 moved as one body. The undoped stacks' and crystalline oxides' values were calculated beforehand in the DFT code, with the same PAW files. A threshold shift is the vacuum step of a blank, which is the same stack with a layer of HfO₂, less this stack's. The blank's layer has as many cations as this one. What HSE06 adds to the blank is taken from a blank with eight. No cell was tested for whether bonds still join the silica to the hafnia.", "check_against_measurements": "At this dose the method failed its check. With La, Al and Y, mean shifts from the blank were 0.37 V off, where predicting no shift gives 0.29, though the three came out in the measured order. From the stack with no layer, which wasn't the check's zero, they were 0.20 V off. The measured values were interpolated or scaled from other doses, and the other elements and quantities are unchecked at this one. Measured with La alone, in other stacks: −55 mV for each 10¹⁴/cm² (Suarez-Segovia et al., IEEE Electron Device Letters), and −0.35 V from a cap of unknown dose (Sato et al., VLSI Symposium 2008). No measured shift was compared for Na.", "limits": "There is no silicon channel, gate metal or fixed charge, and the layer was put at the interface by hand. The potentials have no explicit long-range electrostatics. PET-MAD's energies favour large dipoles more than r²SCAN's do, so it probably exaggerates differences between layers. The slab's free faces can set its gap. The melt's height is fixed by an assumed volume for each oxide, which the added thickness mostly repeats.", "note": "This is one small glass. Its step scatters from glass to glass by 0.6 to 1.2 V, depending on the layer, so only the mean of many is a prediction. A state's shares are as the DFT code divides it among the atoms, and another division would give other shares.", "zero_of_the_shifts": "The blank only adds HfO₂ to HfO₂, which should shift nothing, yet its vacuum step lies 0.41 ± 0.05 V from that of the stack with no layer, for an unknown cause. So the zero of these shifts is unsure by about that much, and those from the blank were mostly more negative than the measured ones.", "threshold_shift_of_all_cells_V": {"mean": -1.613, "standard_error": 0.081, "cells": 126, "mean_from_the_stack_with_no_layer": -1.198}, "r2SCAN": {"vacuum_step_hafnia_less_silica_eV": -0.732, "slab_gap_eV": 4.077, "highest_filled_state_shares": {"O": 0.95, "Si": 0.02, "Hf": 0.01, "Na": 0.01, "La": 0.03}, "lowest_empty_state_shares": {"O": 0.38, "Si": 0.0, "Hf": 0.5, "Na": 0.0, "La": 0.12}, "threshold_shift_V": 0.639, "largest_force_left_eV_per_angstrom": 0.081, "dopants": {"La": {"effective_coordination_number": 5.74, "oxygen_bond_angstrom": 2.466, "share_of_its_oxygens_on_Si": 0.45, "share_of_its_oxygens_on_Hf": 0.55}, "Na": {"effective_coordination_number": 4.42, "oxygen_bond_angstrom": 2.39, "share_of_its_oxygens_on_Si": 0.7, "share_of_its_oxygens_on_Hf": 0.41}}, "Si_O_Si_bridges": 40, "oxygens_on_one_Si": 16, "O_O_bonds": 0}, "HSE06_on_that_structure": {"vacuum_step_hafnia_less_silica_eV": -0.854, "slab_gap_eV": 5.158}, "structure_from_the_learned_potentials": {"cell_angstrom": [10.5, 10.5, 30.0], "elements": "O O O O Si O O Si O O O Si O O Si O O Si O O O O O O O O O O Si O Si O Si O O Si O Si O O O O Si O Si O O Si O O Si Si Si O O Si O O O O O Si Si O Si Si O Si Si Si O O O O O O O O O O O Hf Hf O Hf Hf O O O O O O O O O O O O O Hf O Hf O Hf O O O Hf O O O O Hf O O O O O Hf O Hf O Hf Hf Hf Hf Hf Hf Hf Hf O O O Hf Hf O O Hf O O O Hf O Hf Na La Na O O O O O Na Na O O La Na O La O La La La O O Na O", "tags": "101111010100111100110011010010011000100010010101010101110000000101001001112111112221212111222121222222121211122211112212112111112122122222221112111111111111111111111111", "positions_angstrom": [[1.52, 1.89, 10.021], [8.316, 8.392, 5.502], [2.635, 5.378, 11.736], [3.653, 6.998, 16.247], [2.671, 1.64, 11.195], [4.624, 3.627, 16.238], [6.318, 6.711, 5.323], [4.826, 7.36, 15.089], [1.421, 1.264, 5.577], [6.541, 0.565, 10.422], [6.534, 1.057, 6.002], [5.37, 5.598, 6.015], [4.079, 1.335, 10.317], [4.304, 5.045, 9.64], [9.268, 8.704, 13.106], [9.249, 3.468, 9.748], [9.181, 1.003, 5.643], [1.27, 0.757, 8.874], [4.657, 9.32, 10.398], [9.058, 1.15, 10.999], [0.269, 9.429, 5.778], [5.67, 9.144, 5.81], [9.851, 9.134, 14.544], [3.319, 7.462, 9.12], [2.613, 5.385, 7.618], [4.713, 6.947, 11.318], [7.86, 4.992, 8.179], [8.038, 2.604, 7.36], [4.162, 5.367, 11.266], [3.978, 0.631, 5.778], [2.709, 4.539, 6.234], [9.424, 6.047, 10.191], [3.756, 8.014, 10.578], [3.137, 3.019, 6.531], [5.168, 0.045, 8.075], [8.206, 8.943, 8.402], [2.381, 8.263, 11.389], [0.126, 0.5, 6.161], [1.202, 4.577, 5.642], [2.591, 0.856, 7.947], [4.028, 8.181, 13.98], [9.595, 8.329, 7.824], [6.825, 8.054, 6.084], [2.028, 0.276, 11.948], [2.78, 1.459, 6.446], [5.108, 4.47, 12.188], [8.992, 4.563, 5.84], [0.786, 2.537, 16.219], [10.44, 6.802, 5.849], [10.055, 3.453, 12.276], [10.389, 5.257, 6.322], [1.327, 9.488, 11.241], [3.793, 6.082, 8.459], [1.114, 9.845, 9.676], [7.531, 3.129, 11.839], [7.976, 10.437, 10.983], [3.939, 5.173, 5.346], [8.042, 10.459, 7.837], [7.034, 8.044, 7.713], [0.086, 0.824, 7.773], [4.993, 6.322, 7.416], [9.786, 8.22, 6.208], [7.77, 4.099, 6.83], [8.225, 9.145, 9.998], [9.235, 4.966, 9.049], [5.099, 0.201, 9.714], [6.305, 4.276, 6.171], [5.329, 0.082, 6.452], [8.993, 2.83, 11.227], [7.97, 1.132, 6.725], [10.423, 5.112, 7.957], [0.051, 8.928, 12.034], [6.748, 6.503, 19.49], [9.472, 7.001, 20.968], [5.676, 7.107, 24.623], [7.365, 1.066, 17.559], [9.66, 3.688, 21.013], [2.838, 2.675, 12.348], [9.613, 0.436, 20.94], [7.147, 3.81, 18.106], [8.438, 1.856, 22.86], [1.718, 8.852, 24.249], [4.305, 0.104, 23.15], [7.076, 9.181, 19.884], [9.552, 3.606, 23.15], [3.376, 5.322, 20.392], [5.717, 5.35, 22.667], [6.091, 7.889, 15.899], [9.516, 5.512, 18.941], [4.326, 7.004, 21.061], [8.118, 7.102, 24.675], [2.866, 0.103, 24.673], [3.19, 5.354, 22.861], [4.54, 10.479, 21.011], [0.425, 7.105, 24.621], [4.581, 3.718, 20.954], [5.676, 3.603, 24.624], [0.468, 8.852, 22.664], [2.866, 3.603, 24.677], [1.718, 5.353, 24.249], [8.117, 0.103, 24.673], [6.97, 8.852, 24.25], [1.76, 1.59, 17.095], [1.719, 1.851, 24.249], [1.771, 3.992, 20.285], [0.467, 5.354, 22.663], [9.614, 1.889, 18.765], [8.286, 0.418, 19.338], [3.964, 8.844, 18.862], [3.189, 1.855, 22.86], [8.44, 8.853, 22.86], [8.438, 5.354, 22.859], [2.652, 7.378, 17.989], [4.313, 0.476, 16.44], [9.186, 9.338, 18.467], [9.946, 1.711, 15.786], [8.117, 3.605, 24.676], [5.716, 1.845, 22.667], [3.007, 0.247, 17.989], [0.466, 1.844, 22.665], [9.834, 5.678, 16.948], [1.945, 0.915, 19.671], [6.969, 1.852, 24.251], [5.24, 8.678, 20.422], [8.447, 7.618, 19.259], [0.268, 5.424, 20.512], [8.493, 2.718, 16.898], [5.514, 1.95, 16.779], [4.304, 3.605, 23.153], [5.105, 1.815, 20.507], [2.866, 7.103, 24.674], [5.717, 8.851, 22.666], [4.479, 1.811, 18.629], [9.555, 0.104, 23.148], [6.969, 5.353, 24.251], [3.189, 8.853, 22.86], [0.426, 3.605, 24.619], [4.304, 7.105, 23.15], [5.676, 0.104, 24.622], [0.425, 0.104, 24.621], [6.988, 1.879, 20.215], [0.415, 1.884, 20.387], [8.378, 7.023, 17.294], [9.555, 7.104, 23.148], [6.432, 7.808, 12.588], [7.051, 4.178, 13.837], [7.93, 9.019, 16.168], [3.912, 5.627, 18.55], [1.02, 6.723, 16.932], [1.377, 6.134, 14.078], [1.802, 6.606, 19.8], [7.034, 2.46, 15.421], [0.615, 1.809, 13.398], [2.891, 3.576, 17.824], [5.342, 5.85, 14.588], [1.578, 3.134, 14.979], [7.415, 4.394, 20.351], [10.496, 10.262, 16.9], [0.135, 3.755, 17.134], [3.168, 4.427, 14.038], [8.038, 9.706, 12.463], [0.246, 5.749, 12.041], [6.074, 5.718, 17.152], [1.787, 8.129, 14.811], [8.8, 7.174, 12.995], [8.488, 4.632, 15.803], [5.841, 3.137, 10.427], [1.99, 9.174, 17.199]]}, "structure_after_r2SCAN": {"cell_angstrom": [10.5, 10.5, 30.0], "elements": "O O O O Si O O Si O O O Si O O Si O O Si O O O O O O O O O O Si O Si O Si O O Si O Si O O O O Si O Si O O Si O O Si Si Si O O Si O O O O O Si Si O Si Si O Si Si Si O O O O O O O O O O O Hf Hf O Hf Hf O O O O O O O O O O O O O Hf O Hf O Hf O O O Hf O O O O Hf O O O O O Hf O Hf O Hf Hf Hf Hf Hf Hf Hf Hf O O O Hf Hf O O Hf O O O Hf O Hf Na La Na O O O O O Na Na O O La Na O La O La La La O O Na O", "tags": "101111010100111100110011010010011000100010010101010101110000000101001001112111112221212111222121222222121211122211112212112111112122122222221112111111111111111111111111", "positions_angstrom": [[1.492, 1.902, 10.006], [8.316, 8.392, 5.502], [2.56, 5.423, 11.62], [3.498, 7.142, 15.967], [2.645, 1.67, 11.182], [4.514, 3.837, 15.967], [6.318, 6.711, 5.323], [4.719, 7.639, 14.905], [1.421, 1.264, 5.577], [6.491, 0.54, 10.404], [6.534, 1.057, 6.002], [5.37, 5.598, 6.015], [4.048, 1.368, 10.294], [4.309, 5.035, 9.616], [9.189, 8.767, 13.082], [9.338, 3.468, 9.712], [9.181, 1.003, 5.643], [1.27, 0.757, 8.874], [4.546, 9.349, 10.382], [8.999, 1.178, 10.979], [0.269, 9.429, 5.778], [5.67, 9.144, 5.81], [9.734, 9.246, 14.511], [3.287, 7.455, 9.109], [2.613, 5.385, 7.618], [4.664, 6.96, 11.291], [7.86, 4.992, 8.179], [8.038, 2.604, 7.36], [4.097, 5.39, 11.221], [3.978, 0.631, 5.778], [2.709, 4.539, 6.234], [9.344, 6.072, 10.171], [3.685, 8.023, 10.575], [3.137, 3.019, 6.531], [5.168, 0.045, 8.075], [8.206, 8.943, 8.402], [2.298, 8.261, 11.369], [0.126, 0.5, 6.161], [1.202, 4.577, 5.642], [2.591, 0.856, 7.947], [3.959, 8.468, 13.781], [9.595, 8.329, 7.824], [6.825, 8.054, 6.084], [2.015, 0.293, 11.924], [2.78, 1.459, 6.446], [5.008, 4.49, 12.165], [8.992, 4.563, 5.84], [0.634, 2.76, 16.031], [10.44, 6.802, 5.849], [9.8, 3.517, 12.314], [10.389, 5.257, 6.322], [1.287, 9.516, 11.229], [3.793, 6.082, 8.459], [1.086, 9.848, 9.662], [7.371, 3.18, 11.571], [7.927, 10.456, 10.959], [3.939, 5.173, 5.346], [8.042, 10.459, 7.837], [7.034, 8.044, 7.713], [0.086, 0.824, 7.773], [4.993, 6.322, 7.416], [9.786, 8.22, 6.208], [7.77, 4.099, 6.83], [8.224, 9.157, 9.994], [9.235, 4.966, 9.049], [5.05, 0.206, 9.708], [6.305, 4.276, 6.171], [5.329, 0.082, 6.452], [8.883, 2.854, 11.15], [7.97, 1.132, 6.725], [10.423, 5.112, 7.957], [0.006, 9.015, 12.05], [6.552, 6.797, 19.23], [9.3, 7.186, 20.685], [5.512, 7.293, 24.318], [7.197, 1.258, 17.3], [9.474, 3.887, 20.71], [2.763, 2.731, 12.312], [9.468, 0.632, 20.654], [7.025, 4.037, 17.868], [8.275, 2.042, 22.556], [1.555, 9.038, 23.944], [4.141, 0.29, 22.845], [6.95, 9.413, 19.626], [9.388, 3.792, 22.845], [3.203, 5.508, 20.115], [5.553, 5.536, 22.362], [5.882, 8.205, 15.831], [9.342, 5.751, 18.652], [4.151, 7.192, 20.766], [7.954, 7.288, 24.37], [2.702, 0.289, 24.369], [3.026, 5.54, 22.557], [4.408, 10.651, 20.704], [0.261, 7.291, 24.316], [4.414, 3.898, 20.65], [5.512, 3.789, 24.32], [0.304, 9.038, 22.359], [2.703, 3.789, 24.372], [1.554, 5.539, 23.944], [7.954, 0.289, 24.368], [6.807, 9.038, 23.946], [1.604, 1.779, 16.87], [1.555, 2.037, 23.944], [1.586, 4.158, 19.997], [0.303, 5.54, 22.358], [9.47, 2.072, 18.477], [8.133, 0.621, 19.09], [3.82, 9.037, 18.582], [3.025, 2.041, 22.556], [8.277, 9.039, 22.555], [8.274, 5.54, 22.554], [2.509, 7.56, 17.735], [4.141, 0.682, 16.148], [9.03, 9.55, 18.186], [9.814, 1.937, 15.541], [7.953, 3.791, 24.372], [5.553, 2.031, 22.362], [2.871, 0.426, 17.732], [0.302, 2.03, 22.36], [9.687, 5.911, 16.665], [1.817, 1.124, 19.418], [6.805, 2.038, 23.946], [5.115, 8.839, 20.122], [8.301, 7.842, 18.971], [0.092, 5.61, 20.211], [8.355, 2.914, 16.676], [5.375, 2.115, 16.502], [4.14, 3.791, 22.848], [4.96, 1.992, 20.222], [2.703, 7.289, 24.37], [5.553, 9.037, 22.362], [4.345, 1.999, 18.338], [9.391, 0.29, 22.843], [6.806, 5.539, 23.946], [3.025, 9.039, 22.555], [0.262, 3.791, 24.314], [4.14, 7.291, 22.846], [5.513, 0.29, 24.318], [0.262, 0.29, 24.316], [6.835, 2.103, 19.933], [0.276, 2.091, 20.095], [8.214, 7.231, 17.013], [9.391, 7.29, 22.843], [6.384, 7.821, 12.56], [7.04, 4.296, 13.583], [7.727, 9.348, 16.018], [3.762, 5.813, 18.283], [0.874, 6.95, 16.706], [1.314, 6.316, 13.939], [1.642, 6.782, 19.53], [6.916, 2.636, 15.17], [0.604, 1.979, 13.279], [2.789, 3.739, 17.595], [5.347, 6.181, 14.367], [1.458, 3.387, 14.825], [7.221, 4.642, 20.1], [10.344, 10.42, 16.593], [-0.022, 3.978, 16.935], [3.153, 4.62, 14.02], [7.953, 9.736, 12.439], [0.175, 5.754, 12.02], [5.966, 5.948, 16.888], [1.704, 8.362, 14.587], [8.751, 7.23, 12.962], [8.362, 4.814, 15.558], [5.641, 3.164, 10.293], [1.869, 9.368, 16.909]]}, "run_times": ["melt and quench of 2 cells with the learned potential PET-MAD, 64 runs (168 atoms): 3,001 to 10,819 s each on 4 vCPUs (AMD EPYC, Intel Xeon).", "r²SCAN relaxation, 126 runs (168 atoms): 140 to 1,086 s each on 16 vCPUs (AMD EPYC, Intel Xeon).", "HSE06 single point, 4 runs (168 atoms): 629 to 934 s each on 16 vCPUs (AMD EPYC, Intel Xeon)."]}